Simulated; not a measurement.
{"formula": "Fe2GaCl8", "space_group": "Cm", "property": "band gap", "method": {"name": "HSE06, without phonons or spin–orbit coupling", "program": "dft", "known_error": "In our tests on 44 magnetic insulators of 3d metals, HSE06 missed the measured gap, mostly an edge of absorption, by 0.7 eV on average, and was usually too wide."}, "notes": ["The least direct gap is taken within one spin.", "HSE06's band edges were sought on its k-mesh, at points where the ground state's bands lie at or near their edges, and where its own levels pointed to a narrower gap. So a place that symmetry doesn't fix is usually taken from those bands, and is only rough.", "Coordinates of k are in the reciprocal axes of the conventional cell.", "The remaining notes are on the crystal's structure and ground state.", "r²SCAN+U+rVV10 can choose the wrong magnetic order, or give one to a crystal that really has none.", "With a U, an order of the d orbitals can distort a crystal far more than it really does."], "caution": "The crystal's structure or ground state is in some doubt; see the notes after the results.", "values": {"band_gap_eV": 1.34, "gap_type": "indirect", "valence_top_at": "near k = (0, 0.56, 0)", "conduction_bottom_at": "zone-boundary point k = (1, 0, −0.5)", "least_direct_gap_eV": 1.52, "least_direct_gap_at": "zone-boundary point k = (0, 0, 0.5)", "sizes_of_the_largest_moments_within_atomic_spheres_μB": {"Fe": 3.9, "Cl": 0.21}}, "structure": {"cell": {"a": 13.253, "b": 7.015, "c": 6.003, "beta": 90.85}, "sites": [["Fe", "2a", 0, 0, 0], ["Fe", "2a", 0.3328, 0, 0.8359], ["Ga", "2a", 0.1611, 0, 0.4141], ["Cl", "2a", 0.012, 0, 0.6153], ["Cl", "2a", 0.3327, 0, 0.2044], ["Cl", "2a", 0.4871, 0, 0.7333], ["Cl", "2a", 0.8411, 0, 0.0962], ["Cl", "4b", 0.1037, 0.2341, 0.1785], ["Cl", "4b", 0.2431, 0.2316, 0.6531]], "relaxed_in": "r²SCAN+U+rVV10 (U = 2.5 eV on Fe)", "starting_structure": "a calculated one from the Alexandria database"}, "ground_state": {"method": "r²SCAN+U+rVV10", "program": "dft", "energy_above_hull_meV_per_atom": 118, "band_gap_eV": 0.96, "magnetic_order": "ferromagnetic", "kind_of_order_is_decided_in_this_method": false}, "notes_on_the_results": {"notes": ["Both edges belong to the minority spin.", "The remaining notes are on the crystal's structure and ground state.", "The crystal's relaxation moved far from the starting structure.", "The crystal's relaxation began in space group C2/m with 11 atoms in the primitive cell, and didn't keep that symmetry.", "The magnetic order is undecided, since an order that lay near or below parallel spins in rougher runs has no final run on this structure."]}, "run_times": {"this_property": ["HSE06 single point with band energies, 2 runs (11 atoms, 30 k-points, bands at 6 k-points, spin-polarised): 80 s each on 16 vCPUs (Intel Xeon).", "PBEsol+U single point, 2 runs (11 atoms, 12 k-points, spin-polarised): 13 to 17 s each on 4 vCPUs (Intel Xeon).", "PBEsol+U search for the lowest filling of the orbitals (11 atoms, 12 k-points, spin-polarised, light settings): 56 s on 4 vCPUs (Intel Xeon).", "Together these used 48 vCPU-minutes."]}}